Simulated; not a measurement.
{"material": "amorphous Si₆₆B₃₄ oxynitride with 39% N", "nominal_atomic_percent": {"B": 13.43, "N": 23.59, "O": 36.9, "Si": 26.07}, "how_its_cells_were_made": "The learned potential PET-MAD-S 1.6 cooled 6 melts of about 99 atoms (starting temperature 3900 to 4400 K) at 110 to 120 K/ps, with its pressure corrected to DFT's, to 45% of their starting temperature, and then to 300 K in a few ps. VASP, in r²SCAN+rVV10 without spin, then relaxed each glass's atoms and volume at 0 K. Springs kept the hot anions from pairing. So fast a quench leaves more disorder than a real glass has, and the composition may really crystallise or unmix.", "caution": "Some of these results are doubtful; see the notes after them.", "cell": "Number 4 of 6. One cell's values scatter about the glass's.", "atoms_in_the_cell": {"B": 13, "N": 23, "O": 37, "Si": 26}, "structure": {"method": "A learned potential's quench, last relaxed in r²SCAN+rVV10 by our DFT code.", "cubic_cell_side_angstrom": 10.652, "positions_angstrom": {"B": [[4.52, 7.53, 2.94], [7.06, 2.24, 10.35], [8.28, 9.94, 1.93], [1.75, 1.33, 2.01], [7.24, 5.86, 5.53], [7.24, 4.08, 5.81], [8.47, 8.33, 8.03], [3.47, 6.93, 7.15], [6.34, 0.33, 0.86], [4.46, 9.73, 10.35], [7.82, 8.24, 5.69], [5.43, 1.53, 4.29], [6.27, 2.63, 2.06]], "N": [[6.03, 4.04, 1.83], [4.58, 7.19, 8.03], [5.73, 5.98, 10.39], [1.84, 9.15, 4.92], [2.02, 4.48, 8.89], [6.31, 3.28, 9.72], [4.32, 3.25, 7.7], [7.29, 7.61, 8.49], [5.33, 6.55, 2.84], [0.46, 4.69, 6.5], [6.68, 1.75, 1.01], [9.52, 8.7, 8.94], [6.53, 4.8, 4.75], [10.33, 6.04, 8.39], [8.3, 5.07, 6.15], [3.81, 3.91, 10.51], [5.96, 0.24, 4.72], [2.38, 1.15, 6.19], [6.79, 7.19, 5.82], [3.63, 8.51, 3.35], [2.18, 0.68, 3.26], [9.91, 0.93, 7.93], [4.24, 2.12, 4.89]], "O": [[6.3, 9.34, 7.08], [0.81, 2.32, 1.96], [9.94, 2.61, 5.58], [1.34, 4.65, 0.84], [1.12, 9.63, 7.52], [5.13, 0.14, 0.24], [9.6, 4.23, 1.51], [8.12, 1.64, 9.73], [9.27, 9.06, 1.65], [6.76, 3.11, 6.67], [10.21, 4.62, 3.95], [8.54, 6.25, 10.22], [6.15, 2.12, 3.32], [7.16, 9.94, 1.14], [8.22, 0.74, 5.68], [2.39, 0.89, 0.91], [6.62, 5.19, 8.15], [0.22, 7.45, 0.19], [7.86, 8.96, 4.55], [3.27, 9.94, 9.72], [3.07, 6.56, 10.43], [7.95, 5.74, 2.81], [2.2, 6.76, 7.6], [4.97, 0.82, 7.24], [0.71, 10.53, 9.89], [1.69, 3.15, 4.47], [4.08, 9.39, 6.01], [1.17, 8.97, 2.15], [8.72, 8.54, 6.68], [2.56, 1.76, 9.1], [9.13, 3.54, 8.16], [10.3, 6.77, 2.57], [8.33, 0.18, 2.99], [3.61, 6.93, 5.76], [10.51, 2.67, 10.2], [4.94, 8.47, 10.44], [0.02, 0.15, 5.45]], "Si": [[4.51, 7.04, 9.82], [1.43, 10.34, 6.1], [2.51, 5.03, 10.45], [9.5, 5.35, 2.7], [2.15, 9.57, 3.29], [0.31, 3.77, 5.08], [3.95, 1.9, 6.6], [6.02, 3.66, 8.05], [10.55, 8.08, 1.66], [5.37, 10.3, 6.22], [6.08, 7.71, 7.3], [2.21, 0.48, 10.02], [1.21, 5.5, 7.79], [0.23, 3.44, 0.93], [7.12, 6.2, 9.41], [9.68, 1.16, 6.21], [3.21, 3.25, 9.01], [10.57, 10.05, 8.55], [6.38, 5.26, 3.06], [2.56, 1.78, 4.57], [3.33, 8.35, 5.05], [9.46, 2.21, 9.02], [5.45, 4.32, 0.22], [7.63, 10.57, 4.43], [9.85, 7.11, 9.63], [9.56, 4.87, 7.3]]}}, "density": {"method": "The volume that VASP's r²SCAN+rVV10 gave after the learned potential's quench.", "known_error": "It was 4% from the measured density (root mean square) in 45 oxide glasses and dense films.", "g_per_cm3": 2.45}, "thermal_conductivity": {"method": "Calculated by the harmonic theory of Allen and Feldman, in r²SCAN+rVV10 without spin, by our plane-wave PAW DFT code. That relaxed the cell's atoms again at its volume, to 0.003 eV/Å, and found its force constants by perturbation theory, at 500 eV and Γ. They were interpolated to 4×4×4 wavevectors, with the long-ranged forces of the Born charges. A mode's diffusivity sums its couplings to the others by the heat flux, and we gave that sum's delta function a Gaussian's standard deviation of 1.9 meV, which is four spacings of the lower half of the modes. The modes have Bose–Einstein statistics, and the structure is frozen at every temperature. Anharmonicity, the long free paths of sound waves, any electrons' heat and a film's interfaces are left out.", "known_error": "It usually reads low, and it failed its check on films. For about 55 bulk oxide glasses at room temperature, it gave a median 0.8 of the measured value, and 0.65 to 1.1 for eight in ten. About a quarter of those were measured as diffusivities, which we multiplied by our own heat capacities. For 19 oxide and nitride films the median was 0.8 too, but that range was 0.5 to 1.6, and it predicted the changes between one laboratory's films no better than assuming none. In–Zn and In–Ga–Zn oxides read 0.45 to 0.75, and no oxide of Hf or Zr could be checked. Other temperatures are nearly unchecked, and the cold values can be much lower still, as Si₃N₄'s was at 100 K.", "at_300_k_w_per_m_k": 0.976, "along_x_y_and_z_at_300_k_w_per_m_k": [1.03, 0.975, 0.921], "by_temperature_w_per_m_k": {"100 K": 0.41, "150 K": 0.615, "200 K": 0.77, "250 K": 0.886, "300 K": 0.976, "400 K": 1.1, "500 K": 1.18, "600 K": 1.24}}, "dielectric_response": {"method": "Perturbation theory in r²SCAN+rVV10 by our DFT code, on a shifted 2×2×2 mesh, with the ions' part from the harmonic modes at Γ. One soft mode can dominate that part in a cell.", "known_error": "These weren't themselves checked against measurements. In 356 oxide cells both constants were a median 2% above those of a method in VASP, whose static constant erred by about 25% against measured oxides. That one was 1.6 to 1.8 times too high for five of nine films with much La or Zr, and only 0.4 to 0.6 of the four highest measured constants, those of Nb₂O₅, SrTa₂O₆, LaLuO₃ and a bismuth borate.", "electronic_dielectric_constant": 2.78, "static_dielectric_constant": 5.01, "mean_born_charges_e": {"B": 2.13, "N": -2.06, "O": -1.75, "Si": 3.25}}, "notes_on_the_results": {"caution": ["In this cell, as last relaxed in r²SCAN+rVV10 by our DFT code, boron has only two neighbours within 2 Å at 1 of 13 sites. The learned potential's fast quench often leaves such atoms, which a real glass needn't have. In r²SCAN+rVV10, cells with them typically have a harmonic mode at 1,800 to 2,100 cm⁻¹, which cells without them lack."]}, "run_times": ["r²SCAN+rVV10 relaxation, perturbation theory with a field and Allen–Feldman sums in our DFT code (99 atoms): 422 s on 16 vCPUs (AMD EPYC)."]}